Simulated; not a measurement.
{"fragment": "MoOF3", "formula": "MoOF3", "face": "Mo(111)", "about": "Part of a network of reactions for the thermal atomic layer deposition of Mo on itself. The slab was cut from the crystal at rev-vdW-DF2's lattice (a = 3.149 Å), and is 9.7 Å thick, with its lowest 50% of atoms held. In rev-vdW-DF2 its surface energy is 8% above that of the lowest face that was tried, (110). In rev-vdW-DF2's tests of this slab with Cl, CO and an adatom, a finer k-mesh than the energies' moved an energy of adsorption by up to 0.03 eV (1.5%), a wider cell (where the site was the same) by 0.010 eV (0.6%), and more held layers by 0.06 eV (3.7%), where the percentages are of those energies' mean size.", "method": "Plane-wave PAW DFT. rev-vdW-DF2 made the structures and vibrations, from starts that learned potentials proposed, and r²SCAN+rVV10, optB88-vdW and RPBE are single points on those structures. optB88-vdW is close kin to rev-vdW-DF2, so their agreement shows little, and RPBE has no dispersion, so it binds large fragments too weakly. A star marks what is adsorbed. Each fragment is alone in its cell on a clean face, where a film that grows is crowded and rough. Energies are electronic, with no zero-point energy unless they say so. The slab is Mo84, with its lowest 42 atoms held, in a cell of 1.20 nm² by 25 Å, with a dipole correction. Its k-mesh is 2×2 shifted for structures and 3×3 shifted for energies, which are extrapolated from a Gaussian smearing of 0.2 eV. Each energy had a search for lower electronic states. rev-vdW-DF2's also tested for a magnet, and the other methods have spin only where it found one. Free molecules and solids were relaxed in rev-vdW-DF2 too, in cells and meshes of their own, and each method has one cutoff for them and the slab. Atoms count as bonded within 1.22 times the sum of their covalent radii plus 0.1 Å, and hollows of different stacking aren't told apart. Wavenumbers are with the slab held still, so by the reduced mass the stretch of a bond to one of its atoms is too low, by up to about half where that atom is much the lighter.", "search": "The learned potential PET-MAD relaxed 112 starts, which were made by docking it at random sites. It then tried 96 changes to the lowest. Another learned potential relaxed 144 more starts. DFT relaxed 5 of the proposed structures. Its state came from none of those searches' starts, but from a second search or a saddle's descent.", "known_errors": ["Against 9 binding energies of H, O and small molecules on Ru, Rh and Ir, derived from measurements, the mean absolute error was 0.33 eV (29% of the mean size) in rev-vdW-DF2, 0.49 (43%) in r²SCAN+rVV10, 0.33 (29%) in optB88-vdW and 0.29 (25%) in RPBE. In rev-vdW-DF2, all of them were too strong. RPBE's error is mostly that of NH₃ and two alkanes, which it binds too weakly or not at all. In rev-vdW-DF2, 7 differences between them of over 0.2 eV (0.61 on average) were 25% off, and 100% had the right sign. So rev-vdW-DF2 missed our pass mark (0.2 eV and 25%, with differences under 50% off and 85% right in sign). Trends between faces are barely tested. No measured case had a halogen, a precursor or a large ligand, or was on Mo or a compound.", "In all 26 whole reactions that were checked against tabulated enthalpies (of metal halides, carbonyls and RuO₄), all four methods put the way from the gaseous precursor to the film too far uphill, by a mean 1.6 to 1.9 eV a molecule (47% to 57% of the mean size). Their spread doesn't show this error, and how it's shared among the steps is unknown.", "A random 75 early fragments were searched again, about three times as hard and from another seed. In rev-vdW-DF2 that found a state over 0.1 eV lower (3% of a mean formation energy) in 6 of them, by at most 0.8 eV. The larger ones among them had had about 50 to 65 starts on PET-MAD, where later ones have 112."], "first_starts_that_became_something_else_on_PET-MAD": {"MoOF2* + F*": 10}, "adsorption_energy_eV": {"reaction": "MoOF3(g) → MoOF3*", "unpaired_electrons_in_the_gas": 1, "rev-vdW-DF2": -5.64, "r²SCAN+rVV10": -6.23, "optB88-vdW": -5.6, "RPBE": -4.08, "range": "2.15 eV, 40% of their mean size (0.63 eV without RPBE)", "signs": "agree"}, "formation_energy_eV": {"reaction": "Mo(solid) + 3 HF(g) + H2O(g) → MoOF3* + 2.5 H2(g)", "rev-vdW-DF2": -5.57, "r²SCAN+rVV10": -6.21, "optB88-vdW": -5.91, "RPBE": -4.33, "range": "1.88 eV, 34% of their mean size (0.64 eV without RPBE)", "signs": "agree"}, "desorption": {"about": "Whole, by detailed balance with an ideal gas, assuming that every collision sticks with no barrier, on 15 sites a nm². It may react sooner. The adsorbate's atoms vibrate harmonically on a rigid slab, with imaginary modes and those under 50 cm⁻¹ raised to that, which understates the entropy of what is loosely bound.", "°C": [200, 300, 400], "rev-vdW-DF2_zero_point_change_on_adsorbing_eV": 0.02, "free_energy_of_adsorption_at_10_Pa_eV": {"rev-vdW-DF2": [-4.12, -3.81, -3.5], "r²SCAN+rVV10": [-4.71, -4.4, -4.09], "optB88-vdW": [-4.08, -3.77, -3.46], "RPBE": [-2.56, -2.25, -1.94]}, "log10_rate_constant_per_s": {"rev-vdW-DF2": [-40.0, -29.7, -22.5], "r²SCAN+rVV10": [-46.3, -34.9, -26.9], "optB88-vdW": [-39.7, -29.4, -22.2], "RPBE": [-23.5, -16.0, -10.8], "range": [22.8, 18.9, 16.1], "range_without_RPBE": [6.6, 5.5, 4.7]}}, "in_rev-vdW-DF2": {"bonded": "Mo to 7 Mo; F to 2 Mo; F to 1 Mo (×2); O to 2 Mo", "bonds_to_the_slab_Å": {"Mo1–Mo(s)": [2.51, 2.74, 2.74, 2.88, 3.0, 3.13, 3.15], "F2–Mo(s)": [2.21, 2.33], "F3–Mo(s)": [2.06], "F4–Mo(s)": [2.09], "O5–Mo(s)": [2.07, 2.08]}, "own_bonds_Å": {"Mo1–F2": 2.32, "Mo1–F3": 2.14, "Mo1–F4": 2.08, "Mo1–O5": 1.98}, "bader_charge_e": -2.01, "bader_charges_e": {"Mo1": 1.11, "F2": -0.72, "F3": -0.68, "F4": -0.69, "O5": -1.04}, "work_function_eV": {"clean": 4.27, "with_it": 4.74}, "d_band_centre_of_the_bonded_atoms_when_clean_eV": -0.17, "largest_move_of_a_slab_atom_Å": 0.22, "wavenumbers_cm-1": "93 111 119 156 161 172 190 263 299 338 359 418 425 452 536", "poses_and_their_eV_above_it_on_the_structures_mesh": [["Mo to 7 Mo; F to 2 Mo; F to 1 Mo (×2); O to 2 Mo", 0.0], ["Mo to 7 Mo; F to 1 Mo; F to 2 Mo; O to 2 Mo", 0.34]], "structure_Å": "Mo1 0.00 0.00 1.01; F2 0.07 -2.26 1.50; F3 -0.46 1.80 2.08; F4 1.83 -0.12 1.99; O5 -1.94 -0.35 1.23; Mo(s) 0.09 -0.04 -1.50; Mo(s) 0.96 -2.52 -0.63; Mo(s) 1.77 1.92 -0.72; Mo(s) -2.49 0.47 -0.59; Mo(s) -1.60 -2.02 0.07; Mo(s) 2.70 -0.47 0.12; Mo(s) -0.68 2.52 0.16"}, "doubts": ["Some of these results are doubtful; see the notes after them."], "notes_on_the_results": {"doubts": ["In DFT 3 of its 5 starts didn't stay whole, and the lowest of those became MoOF2* + F*, so this minimum may be a high and short-lived one, whose energy is no guide to how strongly the face binds it."]}, "run_times": ["a search for a fragment's poses with the learned potential PET-MAD (89 atoms): 608 s on 16 vCPUs (Intel Xeon).", "relaxations with a learned potential, and not DFT (89 atoms): 28 s on one shared H100.", "rev-vdW-DF2 relaxation of a slab, 6 runs (84 to 89 atoms): 71 to 419 s each on 16 vCPUs (AMD EPYC, Intel Xeon).", "rev-vdW-DF2 single point on a slab, with a search for lower electronic states, 3 runs (84 to 89 atoms): 55 to 929 s each on 16 vCPUs (AMD EPYC, Intel Xeon).", "r²SCAN+rVV10 single point on a slab, with a search for lower electronic states, 2 runs (84 to 89 atoms): 183 to 563 s each on 16 vCPUs (AMD EPYC, Intel Xeon).", "optB88-vdW single point on a slab, with a search for lower electronic states, 2 runs (84 to 89 atoms): 81 to 123 s each on 16 vCPUs (Intel Xeon).", "RPBE single point on a slab, with a search for lower electronic states, 2 runs (84 to 89 atoms): 74 to 168 s each on 16 vCPUs (AMD EPYC, Intel Xeon).", "rev-vdW-DF2 force constants of an adsorbate by finite differences in the DFT code (89 atoms): 1,141 s on 16 vCPUs (Intel Xeon)."]}